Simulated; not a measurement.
{"formula": "KNO3", "space_group": "R3m", "property": "surface energy and band edges", "of": {"face": "(0 1 -1 2)", "terminations": ["2 O, with N at 0.44 Å beneath it as cut", "O, with K at 0.44 Å beneath it as cut"]}, "method": {"name": "r²SCAN on a slab", "program": "dft"}, "notes": ["The cut breaks 12.8 K–O (2.79 to 2.88 Å) bonds per nm², for the two new faces together.", "The slab's two sides differ, so its energy and stress are their means, and any pair of numbers is in the order of the terminations.", "The slab is bare and stoichiometric. A learned potential (PET-OMat) chose its cut.", "The remaining notes are on the crystal's structure and ground state.", "The gap in r²SCAN is typically 20 to 30% too narrow, by our tests."], "caution": "Some of these results are doubtful; see the notes after them.", "structure": {"cell": {"a": 5.446, "c": 8.827}, "sites": [["K", "3a", 0, 0, 0], ["N", "3a", 0, 0, 0.4362], ["O", "9b", 0.1329, 0.8671, 0.4348]], "relaxed_in": "r²SCAN", "starting_structure": "a measured one from the Crystallography Open Database", "slab": {"atoms": 35, "thickness_A": 22.6, "surface_cell": {"a": 4.31, "b": 5.45, "gamma": 90.0}}}, "values": {"mean_surface_energy_J_per_m2": null, "ionisation_energy_eV": null, "electron_affinity_eV": null}, "ground_state": {"method": "r²SCAN", "program": "dft", "energy_above_hull_meV_per_atom": 0, "magnetic_order": "none"}, "notes_on_the_results": {"notes": ["Those differ slightly, which adds to the error of any difference between the runs, and can by itself fail a check.", "As cut, the slab has an electric field inside, from a polar cut or from charge that passes between its sides, and it wasn't relaxed. Another termination of this face needn't have one. Such a field tilts a slab's levels, and makes its energy depend on its thickness. So its figures are unreliable, and none is given as a value."], "on_the_method": {"known_error": "None applies, since it gives no value."}}, "run_times": {"this_property": ["The learned potential PET-OMat, first guess at the structure, which DFT may not use (5 atoms): 11 s on 4 vCPUs (AMD EPYC).", "The learned potential PET-OMat, screening and relaxations of candidate slabs, 5 runs (at most 128 atoms): from 1.9 min (1 face) to 6.2 min (12 faces) on 16 vCPUs (AMD EPYC), summing to 15 min.", "r²SCAN single point, 9 runs: from 13 s (35 atoms, 20 k-points, cell with vacuum) to 2.4 min (70 atoms, 60 k-points, cell with vacuum) on 16 vCPUs (AMD EPYC), summing to 8.6 min.", "r²SCAN single point, 11 runs: from 5 s (5 atoms, 144 k-points) to 73 s (5 atoms, 2,730 k-points) on 4 vCPUs (AMD EPYC), summing to 4.3 min.", "r²SCAN relaxation in a fixed cell, 2 runs (12 k-points, cell with vacuum): 16 s (30 atoms, 5 steps) and 22 s (40 atoms, 6 steps) on 16 vCPUs (AMD EPYC).", "r²SCAN single point with band energies (40 atoms, 15 k-points, bands at 35 k-points, cell with vacuum): 36 s on 16 vCPUs (AMD EPYC).", "r²SCAN single point with band energies, 2 runs (5 atoms, bands at 1 k-point): 5 s (80 k-points) and 5 s (108 k-points) on 4 vCPUs (AMD EPYC).", "HSE06 single point with band energies (5 atoms, 80 k-points, bands at 1 k-point): 7 s on 16 vCPUs (AMD EPYC).", "HSE06 single point (30 atoms, 6 k-points, cell with vacuum): 26 s on 16 vCPUs (AMD EPYC).", "r²SCAN single point (35 atoms, 16 k-points, cell with vacuum): 38 s on 4 vCPUs (AMD EPYC).", "r²SCAN single point (35 atoms, 100 k-points, cell with vacuum): 47 s on 16 vCPUs (AMD EPYC).", "Together these used 7.5 vCPU-hours.", "These runs were for 6 cuts of its faces together."]}}